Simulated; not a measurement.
{"formula": "TbCo2In", "space_group": "Pmma", "property": "surface energy and work function", "of": {"face": "(1 0 0)", "terminations": ["TbCoIn, with Co at 1.25 Å beneath it as cut", "Co, with TbCoIn at 1.25 Å beneath it as cut"]}, "method": {"name": "r²SCAN on a slab", "program": "our DFT code", "known_error": "In our r²SCAN tests on four faces of Fe and Ni, work functions were 0.25 to 1.0 eV too low, and Fe's mean surface energy matched measurement; other magnets' are untested."}, "notes": ["The slab was started in the crystal's magnetic order, and no other was tried at the face.", "The surface stress is rough: in our test on one face of a metal, it went from 0.8 to 1.9 N/m with the mesh and the thickness.", "The moments are sizes, for each element's outermost atoms, however deep those lie. Each is within a sphere whose radius is about 0.4 of its atom's shortest bond, so a change in that bond at the face changes the value by that alone.", "The cut breaks 13.7 Co–Co (2.43 to 2.77 Å), 13.7 Tb–Co (2.92 to 3.17 Å), 13.7 Tb–In (3.22 Å), 3.4 Co–In (2.85 Å) and 3.4 In–In (3.31 Å) bonds per nm², for the two new faces together.", "The slab's two sides differ, so its energy and stress are their means, and any pair of numbers is in the order of the terminations.", "The slab is bare and stoichiometric. A learned potential (PET-OMat) chose its cut and starting positions, from which r²SCAN relaxed it, with its middle held. A reconstruction may have been missed, and no other thickness was tried.", "The remaining notes are on the crystal's structure and ground state.", "Tb is calculated as trivalent, with its 4f electrons held in the core, so their moment and levels are left out. Its PAW file is pslibrary's, regenerated with an added f projector that was set by agreement with VASP.", "r²SCAN puts the magnetic metals Cr, Fe and Co too low in energy beside many of their compounds, so one that has been made can seem unstable, most of all where that element is among its competing phases.", "r²SCAN can give a metal moments that are too large, or that the real one lacks, and can choose the wrong order."], "caution": "The crystal's structure or ground state is in some doubt; see the notes after the results.", "values": {"mean_surface_energy_J_per_m2": 1.48, "work_function_eV": [3.69, 4.04], "mean_tensile_surface_stress_averaged_over_directions_N_per_m": 2.1, "outer_atoms_move_out_from_slab_middle_A": [{"Tb": 0.01, "Co": -0.2, "In": 0.22}, {"Co": -0.21}], "moment_within_spheres_of_topmost_atoms_μB": [{"Co": 1.74}, {"Co": 2.02}], "their_moment_within_spheres_in_the_crystal_μB": [{"Co": 1.72}, {"Co": 1.91}]}, "structure": {"cell": {"a": 4.987, "b": 3.993, "c": 7.292}, "sites": [["Tb", "2e", 0.25, 0, 0.2904], ["Co", "2b", 0, 0.5, 0], ["Co", "2e", 0.25, 0, 0.918], ["In", "2f", 0.25, 0.5, 0.6493]], "relaxed_in": "r²SCAN", "starting_structure": "a calculated one from the Materials Project", "slab": {"atoms": 48, "thickness_A": 15.0, "surface_cell": {"a": 3.99, "b": 14.58, "gamma": 90.0}}}, "ground_state": {"method": "r²SCAN", "program": "our DFT code", "energy_above_hull_meV_per_atom": 16, "magnetic_order_without_4f_moments": "antiferromagnetic", "kind_of_order_is_decided_in_this_method": false}, "notes_on_the_results": {"notes": ["Another cut of this face gives 1.47 J/m².", "The remaining notes are on the crystal's structure and ground state.", "The magnetic order is undecided, since the lowest states are too close to rank with confidence."]}, "run_times": {"this_property": ["The learned potential PET-OMat, first guess at the structure, which DFT may not use (16 atoms): 13 s on 4 vCPUs (AMD EPYC).", "The learned potential PET-OMat, screening and relaxations of candidate slabs, 3 runs (at most 96 atoms): from 52 s (1 face) to 2.3 min (13 faces) on 16 vCPUs (Intel Xeon), summing to 4.4 min.", "Our DFT code, r²SCAN relaxation in a fixed cell, 4 runs (spin-polarised, cell with vacuum): from 1.8 min (16 atoms, 80 k-points, 5 steps) to 15 min (48 atoms, 30 k-points, 10 steps) on 16 vCPUs (Intel Xeon), summing to 32 min.", "Our DFT code, r²SCAN single point, 7 runs (spin-polarised): from 79 s (16 atoms, 728 k-points) to 16 min (48 atoms, 56 k-points, cell with vacuum) on 16 vCPUs (Intel Xeon), summing to 51 min.", "Together these used 23 vCPU-hours.", "These runs were for 4 cuts of its faces together."]}}